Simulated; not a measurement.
{"film": "amorphous In–Ga–Zn oxide (In:Ga:Zn = 5:1:6)", "defect": "two H in an oxygen vacancy", "method": "Plane-wave PAW DFT in VASP 6.6.1, with the potentials In_d, Ga_d_GW, Zn, O and H, at 450 eV, in a periodic amorphous cell of about 72 metal atoms, made self-consistent at the one k-point (¼, ¼, ¼). Each run begins with a rough one in PBEsol, which in a charged cell gives a BRMIX warning, as it starts from neutral atoms. Every run is a single point at a structure that r²SCAN relaxed in our DFT code, in a cell that a learned potential had quenched. A defect's structure is a minimum from a search about one site. It needn't be the lowest there, nor its charge the stable one. The cell has one defect for about 100 O, and a uniform background cancels any charge. Its O are matched to the perfect film's by the least movement, which also names any vacant site, and a distance from the defect is from the nearest of that site and its H. r²SCAN and LAK are meta-GGAs, and HSE06 is a screened hybrid. A quadrupole coupling, as NMR sees it, is C_Q = eQV_zz/h, where V_zz is the largest principal value in size of the electric field gradient at the nucleus, with the atoms at rest and no spin. η is that tensor's asymmetry, from 0 to 1, and near 1 the sign of C_Q means little. Q is 2.85783 for ²H, −25.58 for ¹⁷O, 772 for ¹¹⁵In, 107 for ⁷¹Ga and 122 for ⁶⁷Zn, in mb (Pyykkö, Mol. Phys. 116, 1328, 2018), the last good to 8%. The cores are frozen, so their polarisation is left out. The atoms described are any H, any hydroxyl's O, the nearest metal to any H on metal and, where electrons are trapped, the nearby metal or pair of metals whose spheres gain most s electrons in r²SCAN. Beside an H, those must also match the metals that hold the electrons in our DFT code. If that leaves no O or no metal, the most changed one is added, which is that within 4 Å whose 1s level the defect moves most, up or down. In, Ga and Zn count as bonded to O within 2.65, 2.35 and 2.5 Å, and to H within 2.45, 2.2 and 2.25, and H to O within 1.3.", "film's_making": "The film is modelled by 7 cubic, periodic and stoichiometric cells of 162 atoms, with no surface and no hydrogen of their own. A learned potential cooled each from a melt, at 10 K/ps from 1,900 to 700 K, at no pressure. 1 more of this film's cells was dropped for beginning to crystallise. r²SCAN relaxed the cells to zero pressure, though a cube keeps a shear stress of about 1 GPa, and aged them: it put a vacancy (neutral, and +2) or a proton at each O, or a hydride beside each metal atom, relaxed, undid that and relaxed again, and kept any form that was over 0.04 eV lower with no O–O or metal–metal bond. A wider search can still find lower ones. A sputtered or ALD film isn't made so, and its structure may differ.", "known_errors": "Against PySCF's r²SCAN with all electrons in 11 small molecules, the gradients at In, Ga and Zn were on average 10 to 12% too small with the usual potentials, and 2 to 4% with semicore ones, which free the next s and p shells. With either they were about 4% too small at O, and 3% too large at H. In four cells of amorphous InGaZnO₄, semicore potentials raised In's by 10%, Ga's by 9% and Zn's by 4%. No value here is corrected for that. In five defects' cells with the usual potentials, a cutoff of 600 eV or four k-points moved an element's in r²SCAN by under 1% on average. No larger cell was tried, and no second code has repeated a film.", "lab_check": "Against seven measured couplings of Zn, Ga and O in crystalline oxides and hydroxides, r²SCAN's median miss was 20%, which misses our bar of 15%, LAK's 20% and HSE06's 18%. r²SCAN's were 20 to 26% too small at three Ga, 43% at the one Zn, and up to 17% too large at three O. With semicore potentials, which we tried afterwards, its median miss was 18%. We found none at In or H, or in a film.", "series": "Quadrupole couplings: pairs of H in oxygen vacancies in amorphous In–Ga–Zn oxide (In:Ga:Zn = 5:1:6)", "cell": {"name": "cell 7, site 121", "atoms_with_no_defect": "In30 Ga6 Zn36 O90", "side_Å": 12.73, "film's_density_g/cm³": 6.14}, "charge": "+2", "hydrogen_is": "one H on metal and a hydroxyl", "metals_about_the_vacant_site_in_the_perfect_film": "In2Ga", "atoms_within_4_Å_of_the_defect_or_described_below,_by_their_numbers_in_this_cell,_xyz_in_Å": "the vacant site: -0.34 -0.06 -0.08; H 161: 0.00 0.00 0.00; H 162: 0.85 1.99 -1.43; O 119: 0.18 1.63 -2.06; Ga 32: 0.71 -0.67 -1.36; O 140: 2.05 2.96 -0.62; In 9: 0.23 0.94 1.95; O 113: -1.04 -1.76 -1.59; In 1: -2.60 -0.77 -0.56; Zn 57: 0.54 4.03 0.05; In 13: -0.94 3.33 -2.73; O 83: 1.78 -0.47 1.86; In 10: 2.68 3.65 -2.50; O 135: 2.60 -0.18 -0.88; Zn 43: 3.10 1.43 0.06; In 4: 1.07 0.97 -4.18; O 75: -3.04 1.05 0.29; O 120: -0.38 2.76 1.27; Zn 63: 2.56 -1.64 0.51; O 110: 2.83 1.98 -3.83; O 111: 1.00 4.45 -3.36; O 156: -2.54 -1.85 1.26; O 136: 1.48 -2.54 -1.09; O 115: -0.63 4.94 -1.19; O 82: 0.90 -0.82 -3.19; O 79: -0.46 -0.40 3.45; O 103: -0.49 2.30 -4.67; Zn 64: -2.15 -1.11 3.02; In 17: -0.29 -3.75 -1.04", "nuclei": [{"nucleus": "²H of atom 161", "is": "an H on metal", "neighbours_(and_how_many_O_each_metal_has)": "Ga at 1.68 Å (4 O), In at 2.17 Å (4 O); nearest O at 2.59 and 2.62 Å", "C_Q_MHz": {"r²SCAN": 0.06, "LAK": 0.063, "HSE06": 0.063}, "η": {"r²SCAN": 0.2, "LAK": 0.21, "HSE06": 0.2}}, {"nucleus": "²H of atom 162", "is": "a hydroxyl's H", "neighbours_(and_how_many_O_each_metal_has)": "nearest O at 0.988 and 1.74 Å; its O has In at 2.14 Å (6 O), In at 2.40 Å (5 O)", "C_Q_MHz": {"r²SCAN": 0.221, "LAK": 0.22, "HSE06": 0.222}, "η": {"r²SCAN": 0.07, "LAK": 0.07, "HSE06": 0.07}}, {"nucleus": "¹⁷O of atom 119", "is": "a hydroxyl's O", "neighbours_(and_how_many_O_each_metal_has)": "In at 2.14 Å (6 O), In at 2.40 Å (5 O); H at 0.988 Å", "from_the_defect_Å": 0.99, "in_the_perfect_film": "Ga at 1.87 Å (4 O), In at 2.13 Å (6 O), In at 2.35 Å (6 O), In at 2.43 Å (5 O)", "moved_from_there_Å": 0.54, "in_the_perfect_film_in_r²SCAN": {"C_Q_MHz": -3.72, "η": 0.69}, "C_Q_MHz": {"r²SCAN": 5.03, "LAK": 4.99, "HSE06": 5.16}, "η": {"r²SCAN": 0.82, "LAK": 0.96, "HSE06": 0.79}}, {"nucleus": "⁷¹Ga of atom 32", "is": "the nearest metal to an H on metal", "neighbours": "O at 1.84, 2.01, 2.04 and 2.07 Å; H at 1.68 Å; nearest metal Zn at 2.80 Å", "from_the_defect_Å": 1.68, "in_the_perfect_film": "O at 1.82, 1.86, 1.87 and 1.91 Å; nearest metal In at 3.00 Å", "moved_from_there_Å": 0.87, "in_the_perfect_film_in_r²SCAN": {"C_Q_MHz": -16.3, "η": 0.44}, "C_Q_MHz": {"r²SCAN": -26.1, "LAK": -26.6, "HSE06": -26.7}, "η": {"r²SCAN": 0.63, "LAK": 0.64, "HSE06": 0.64}}], "other_atoms_within_4_Å": {"columns": "the atom (and its neighbours), its distance from the defect in Å, C_Q in MHz in the perfect film in r²SCAN, the same here in r²SCAN, LAK and HSE06, and η here in r²SCAN", "rows": ["O 140 (InZn2, was In2Zn2) 1.74 3.25 3.53 3.29 3.70 0.37", "In 9 (4 O and 1 H, was 5 O) 2.17 -274 -334 -331 -356 0.72", "O 113 (In2GaZn, was In3Zn) 2.38 3.93 -2.71 -2.53 -2.90 0.40", "In 1 (4 O, was 5 O) 2.42 169 -274 -271 -293 0.18", "Zn 57 (4 O) 2.54 -11.5 -10.3 -10.5 -10.6 0.39", "In 13 (6 O) 2.59 -199 -172 -168 -181 0.60", "O 83 (InZn3) 2.61 3.13 3.97 3.72 4.13 0.92", "In 10 (5 O, was 6 O) 2.69 219 125 124 130 0.17", "O 135 (GaZn3) 2.75 2.57 1.91 1.81 1.94 0.57", "Zn 43 (4 O) 2.75 -19.6 18.1 18.5 18.5 0.91", "In 4 (5 O) 2.94 77 172 172 180 0.58", "O 75 (In2Zn) 2.95 4.56 4.59 4.31 4.77 0.97", "O 120 (In2Zn) 3.06 6.32 6.34 5.87 6.62 0.53", "Zn 63 (4 O) 3.09 29.4 26.9 27.5 27.6 0.72", "O 110 (In3) 3.11 5.05 5.38 4.85 5.75 0.24", "O 111 (In3Zn) 3.13 -3.29 -2.80 -2.51 -3.00 0.33", "O 156 (InGaZn) 3.14 4.19 4.27 3.88 4.54 0.79", "O 136 (In2GaZn, was In2Zn2) 3.14 4.82 -3.09 -2.98 -3.16 0.74", "O 115 (In2Zn2) 3.31 -3.30 -3.11 -2.97 -3.29 0.73", "O 82 (In2GaZn) 3.32 2.85 -2.89 -2.71 -3.08 0.95", "O 79 (InZn3) 3.50 3.18 3.36 3.19 3.50 0.78", "O 103 (In4) 3.51 2.91 2.89 2.77 2.96 0.31", "Zn 64 (4 O) 3.75 20.6 20.1 20.5 20.6 0.85", "In 17 (5 O) 3.81 -395 323 319 339 0.36"]}, "run_times": ["r²SCAN ground state, with core levels and field gradients, in VASP, 2 runs (162 to 163 atoms): 593 to 623 s each on 16 vCPUs (AMD EPYC, Intel Xeon).", "LAK ground state, with core levels and field gradients, in VASP (163 atoms): 557 s on 16 vCPUs (AMD EPYC).", "HSE06 ground state, with core levels and field gradients, in VASP (163 atoms): 3,304 s on 16 vCPUs (AMD EPYC)."]}